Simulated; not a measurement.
{"formula": "Tl2PaWO6", "space_group": "Fm-3m", "property": "relaxed structure and formation energy", "method": {"name": "r²SCAN", "program": "dft", "known_error": "On compounds of Pa to Cm in our tests, with or without rVV10, it missed over 50 measured formation enthalpies by 0.07 to 0.08 eV per atom and 147 volumes by 2.2% on average. Its competing phases and elements may have used any of our builds. Put on one zero, their energies agreed within 0.13 meV per atom in nine of ten, but about one magnetic run in fifty ended in another state."}, "notes": ["A learned potential took the relaxation's first steps, and DFT finished it. No distortion of lower symmetry was looked for, except any that an order of spins or orbitals brings, so the crystal may be unstable against one.", "The values with spin–orbit coupling rest on a further run, with no atom moved and the spins started along c. All the others leave it out. With Pa to Cm we haven't tested the coupling's effect on the formation energy against measurement, and it can differ much between functionals and between programs.", "The hull is built from a list of measured and predicted phases of these elements, in the same method. Most of those were relaxed by a learned potential and then loosely by DFT, which in a few left the potential's cell as it was.", "In our tests the cohesive energies of 22 transition metals missed by 0.4 eV per atom on average, and a compound carries its elements' errors in proportion.", "In our tests the cohesive energies of Th to Cm missed by up to 1 eV per atom.", "Without spin–orbit coupling, which lowers free atoms of Tl, Pb, Bi and Po, the cohesive energy is too high.", "The states at the Fermi level are averaged over about 0.1 eV.", "Our list of phases has no other structure of this formula, so none was compared.", "Few compounds of Pa have been made, so a missing competing phase is likelier than usual.", "Protactinium has no stable isotope, so this crystal is radioactive.", "Without a U, r²SCAN can turn an insulating oxide or halide with moments into a metal.", "The magnetic orders were compared without spin–orbit coupling, which is strong on W, and can change which is lowest.", "r²SCAN can give a metal moments that are too large, or that the real one lacks, and can choose the wrong order."], "caution": "Some of these results are doubtful; see the notes after them.", "values": {"formation_energy_eV_per_atom": -2.342, "energy_above_hull_meV_per_atom": 104, "cohesive_energy_eV_per_atom": 5.9, "band_gap_eV": 0.0, "states_at_fermi_level_per_eV_per_atom": 0.39, "unenhanced_sommerfeld_coefficient_mJ_per_K2_per_mol_of_atoms": 0.92, "density_g_per_cm3": 10.4, "volume_Å3_per_atom": 14.68, "magnetic_order": "ferromagnetic", "kind_of_order_is_decided_in_this_method": true, "net_moment_μB_per_formula_unit": 1.0, "formation_energy_with_spin_orbit_eV_per_atom": -2.314, "band_gap_with_spin_orbit_eV": 0.0, "states_at_fermi_level_with_spin_orbit_per_eV_per_atom": 0.43, "dimensions_of_bonding": 3, "is_polar": false, "nearest_neighbours_Å": {"W–O": 1.96, "Pa–O": 2.22, "Tl–O": 2.96}, "neighbours": {"Tl": "12 O at 2.96 Å [TlO₁₂ cuboctahedron]", "Pa": "6 O at 2.22 Å [PaO₆ octahedron]", "W": "6 O at 1.96 Å [WO₆ octahedron]", "O": "1 W at 1.96 Å, 1 Pa at 2.22 Å and 4 Tl at 2.96 Å"}, "shortest_distances_of_other_pairs_Å": {"Tl–Pa": 3.63, "Tl–W": 3.63}, "lowest_mixture_of_other_formulas": [{"formula": "Tl2W2O7", "space_group": "P2_1/c", "share_of_atoms": 0.55, "formation_energy_eV_per_atom": -1.999, "structure_is_by_analogy": true}, {"formula": "Pa2O5", "space_group": "R-3m", "share_of_atoms": 0.35, "formation_energy_eV_per_atom": -3.848, "structure_is_from": "our own calculations"}, {"formula": "Tl", "share_of_atoms": 0.1}], "energy_above_that_mixture_meV_per_atom": 104}, "structure": {"cell": {"a": 8.374}, "sites": [["Tl", "8c", 0.25, 0.25, 0.25], ["Pa", "4a", 0, 0, 0], ["W", "4b", 0.5, 0.5, 0.5], ["O", "24e", 0.2656, 0, 0]], "relaxed_in": "r²SCAN", "before_relaxation": {"source": "a calculated one from the Alexandria database", "space_group": "Fm-3m", "cell": {"a": 8.489}, "sites": [["Tl", "8c", 0.25, 0.25, 0.25], ["Pa", "4a", 0, 0, 0], ["W", "4b", 0.5, 0.5, 0.5], ["O", "24e", 0.2608, 0, 0]]}}, "notes_on_the_results": {"notes": ["Through its 12 O, Tl shares faces with 6 Tl, 4 Pa and 4 W, and corners with 12 Tl. Through its 6 O, Pa shares faces with 8 Tl, and corners with 6 W. Through its 6 O, W shares faces with 8 Tl, and corners with 6 Pa.", "The formation energy is relative to hcp Tl, tetragonal Pa, bcc W and O₂ molecules.", "The W ions lie on a symmetry axis and, by a rough count from the net moment, may have their d level partly filled, and no run started from a Jahn–Teller distortion that alternates from ion to ion. So r²SCAN could have missed a gap that needs such a distortion, or an order of the orbitals or charges."]}, "run_times": {"relaxation_and_ground_state": ["The learned potential PET-MAD, first guess at the structure, which DFT may not use (10 atoms): 16 s on 4 vCPUs (AMD EPYC).", "r²SCAN single point, 9 runs: from 8 s (10 atoms, 256 k-points, spin-polarised, light settings) to 32 s (10 atoms, 864 k-points, spin-polarised) on 4 vCPUs (Intel Xeon), summing to 2.8 min.", "r²SCAN single point, 4 runs (spin-polarised): from 13 s (20 atoms, 108 k-points, light settings) to 66 s (40 atoms, 216 k-points) on 16 vCPUs (Intel Xeon), summing to 2.3 min.", "r²SCAN relaxation, 2 runs (spin-polarised): 8 s (10 atoms, 7×7×7 k-mesh, 4 steps) and 54 s (40 atoms, 100 k-points, 6 steps) on 16 vCPUs (Intel Xeon).", "r²SCAN single point with band energies (10 atoms, 864 k-points, bands at 68 k-points, spin-polarised): 13 s on 16 vCPUs (Intel Xeon).", "r²SCAN single point with band energies, 2 runs (10 atoms, 864 k-points, spin-polarised): 25 s (bands at 13 k-points) and 35 s (bands at 11 k-points) on 4 vCPUs (Intel Xeon).", "r²SCAN single point with density of states (10 atoms, 5×5×5 k-mesh, 10×10×10 k-mesh for the density of states, spin-polarised): 22 s on 4 vCPUs (Intel Xeon).", "r²SCAN+SOC single point with density of states (10 atoms, 5×5×5 k-mesh, 10×10×10 k-mesh for the density of states): 37 s on 16 vCPUs (Intel Xeon).", "Together these used 84 vCPU-minutes."]}}